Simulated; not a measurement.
{"formula": "K2TlTiBr6", "space_group": "P-1", "property": "band gap", "method": {"name": "HSE06, without phonons or spin–orbit coupling, but for the values that name the coupling", "program": "dft", "known_error": "In our tests on 44 magnetic insulators of 3d metals, HSE06 missed the measured gap, mostly an edge of absorption, by 0.7 eV on average, and was usually too wide."}, "notes": ["The least direct gap is taken within one spin.", "Excitations within a partly filled d shell can absorb light far below this gap.", "That is with the moments along c, and is only an estimate, since a magnet's band edges may be other states in the two methods.", "Coordinates of k are in the reciprocal axes of the conventional cell.", "The remaining notes are on the crystal's structure and ground state.", "r²SCAN+U+rVV10 can choose the wrong magnetic order, or give one to a crystal that really has none.", "A U can give moments to a compound with one d electron that really has none, as it does the metal SrVO₃, and VO₂, whose ions really pair.", "With a U, an order of the d orbitals can distort a crystal far more than it really does."], "caution": "The crystal's structure or ground state is in some doubt; see the notes after the results.", "structure": {"cell": {"a": 7.445, "b": 7.66, "c": 7.671, "alpha": 64.61, "beta": 64.69, "gamma": 64.33}, "sites": [["K", "2i", 0.2675, 0.2749, 0.2605], ["Tl", "1a", 0, 0, 0], ["Ti", "1h", 0.5, 0.5, 0.5], ["Br", "2i", 0.1726, 0.6928, 0.376], ["Br", "2i", 0.2899, 0.6234, 0.8228], ["Br", "2i", 0.3839, 0.1752, 0.6933]], "relaxed_in": "r²SCAN+U+rVV10 (U = 1.4 eV on Ti)", "starting_structure": "a calculated one from the Alexandria database"}, "values": {"band_gap_eV": 2.51, "gap_type": "indirect", "valence_top_at": "zone-boundary point k = (0, 0.5, 0.5)", "conduction_bottom_at": "zone-boundary point k = (0, 0, 0.5)", "least_direct_gap_eV": 2.6, "least_direct_gap_at": "zone-boundary point k = (0, 0, 0.5)", "band_gap_with_spin_orbit_eV": 2.49, "sizes_of_the_largest_moments_within_atomic_spheres_μB": {"Ti": 0.87}}, "ground_state": {"method": "r²SCAN+U+rVV10", "program": "dft", "energy_above_hull_meV_per_atom": 29, "band_gap_eV": 1.61, "band_gap_with_spin_orbit_eV": 1.58, "magnetic_order": "ferromagnetic", "kind_of_order_is_decided_in_this_method": false}, "notes_on_the_results": {"notes": ["Both edges belong to the majority spin.", "The gap with spin–orbit coupling is HSE06's, less the 0.02 eV that the coupling takes from the gap in r²SCAN+U+rVV10 on this structure.", "The remaining notes are on the crystal's structure and ground state.", "The crystal's relaxation moved far from the starting structure.", "The crystal's relaxation began in space group R3 with 10 atoms in the primitive cell, and didn't keep that symmetry.", "The magnetic order is undecided, since the lowest states are too close to rank with confidence. The spins lie 7.4 Å or more apart and hardly couple, so they would be paramagnetic at all but the lowest temperatures.", "The gap depends on the order: in r²SCAN+U+rVV10 and on the same k-points, another state, with opposed spins and no net moment, has a gap that is 0.16 eV wider."]}, "run_times": {"this_property": ["HSE06 single point with band energies (10 atoms, 3×3×3 k-mesh, bands at 9 k-points, spin-polarised): 72 s on 16 vCPUs (Intel Xeon)."]}}